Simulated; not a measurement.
{"formula": "IrPd4Pt15", "space_group": "P4/mmm", "property": "Mössbauer parameters", "of": {"nucleus": "193Ir"}, "method": {"name": "r²SCAN", "program": "our DFT code", "known_error": "In our tests its isomer shifts missed 7 measured ones by 0.12 mm/s on average, of a range of 2.5, but none was in an alloy."}, "notes": ["The parameters are for atoms at rest. They are calculated with harder PAW data than usual. Velocities are for the γ ray of 73 keV. The splitting has the sign of eQVzz, for the ground level's tabulated quadrupole moment Q of +751 mb (Stone, IAEA, INDC(NDS)-0833, 2021).", "The hyperfine field rests on the calculated magnetic order, leaves out its orbital and dipolar parts, which can be as large, and isn't given as a value. It has hardly been tested at this nucleus, and may be several times off.", "The isomer shift is against Ir metal, from the density at the nucleus by a straight line that is fitted to the measured shifts of 7 sites. So few sites make the known error itself unsure, and five of them are complex ions, which we calculated in salts of our own choice. We have compared this nucleus's splitting with measurement in only one oxide, where they agreed.", "Spin–orbit coupling is left out, which can move the gradients at and beside Ir and Pt. In our tests it moved some heavy elements' by next to nothing, and Bi's in Bi₂Se₃ by over half.", "The gradients are those of the magnetic state, whose order, uneven filling of the orbitals or slight distortion can give a site a gradient or an asymmetry that the structure's symmetry forbids.", "In our repeats, our DFT code's and VASP's largest splittings of this nucleus differed by over a quarter in 8 of 34 crystals.", "The remaining notes are on the crystal's structure and ground state.", "r²SCAN can give a metal moments that are too large, or that the real one lacks, and can choose the wrong order."], "caution": "Some of these results are doubtful; see the notes after them.", "structure": {"cell": {"a": 3.93, "c": 19.608}, "sites": [["Ir", "1a", 0, 0, 0], ["Pd", "2g", 0, 0, 0.1982], ["Pd", "2g", 0, 0, 0.4002], ["Pt", "1c", 0.5, 0.5, 0], ["Pt", "2e", 0, 0.5, 0.5], ["Pt", "2h", 0.5, 0.5, 0.2001], ["Pt", "2h", 0.5, 0.5, 0.3995], ["Pt", "4i", 0, 0.5, 0.0984], ["Pt", "4i", 0, 0.5, 0.2996]], "relaxed_in": "r²SCAN", "starting_structure": "a calculated one from the Alexandria database"}, "values": {"sites": {"Ir": {"isomer_shift_mm_per_s": -0.69, "contact_hyperfine_field_T": null}}}, "ground_state": {"method": "r²SCAN", "program": "our DFT code", "energy_above_hull_meV_per_atom": 16, "magnetic_order": "ferromagnetic"}, "notes_on_the_results": {"notes": ["At Ir, a coarser mesh of k-points changes the quadrupole splitting by 0.09 mm/s.", "So its gradient, in 10²¹ V/m², isn't given as a value: Vzz = +1.58 along c and η = 0.", "At Ir the calculation gives a contact hyperfine field of −16.1 T, counted as positive along the crystal's net spin moment.", "By Löwdin's projections, Ir's d orbitals hold 7.89 electrons, and dxy + dx²−y² − (dxz + dyz)/2 − dz² is +0.05, with z along the axis of Vzz. These counts move charge from anions to cations, so they compare only between sites with like neighbours, and to about 0.03 electron. A positive imbalance makes Vzz more positive, but uneven p orbitals, which aren't counted, often outweigh it.", "The remaining notes are on the crystal's structure and ground state.", "The moments vanish in a run with spin–orbit coupling, so the magnetic order that is given may exist only without it."]}, "run_times": {"this_property": ["Our DFT code, r²SCAN single point with electric field gradients, 2 runs (20 atoms, spin-polarised, 800 eV cutoff): 3.7 min (324 k-points) and 4.2 min (676 k-points) on 16 vCPUs (Intel Xeon).", "Our DFT code, r²SCAN single point (20 atoms, 864 k-points, spin-polarised): 2.6 min on 16 vCPUs (Intel Xeon).", "Together these used 2.8 vCPU-hours."]}}